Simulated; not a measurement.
{"formula": "Na2Cu2HfSe4", "space_group": "C2/m", "property": "effective masses", "method": {"name": "r²SCAN without spin–orbit coupling or phonons, as the bare bands' conductivity masses, averaged over each edge's carriers at 300 K", "program": "The DFT code and BoltzTraP2 26.3.1", "known_error": "Our tests don't cover masses that fail their checks, or that are from a gap under 0.1 eV."}, "notes": ["Carrier masses, by BoltzTraP2 on the DFT code's bands in r²SCAN without spin–orbit coupling, whose gap is 0.08 eV. They are averaged over the carriers in all of a band edge's valleys at 300 K, with one relaxation time. The figures in these notes are only a guide, and aren't given as values.", "The remaining notes are on the crystal's structure and ground state.", "r²SCAN puts Cu's and Ag's filled d levels too high, so such a compound's gap is typically 0.6 to 1.1 eV too narrow, and can close."], "caution": "Some of these results are doubtful; see the notes after them.", "values": {"electron_mass_mₑ": null, "hole_mass_mₑ": null}, "structure": {"cell": {"a": 14.226, "b": 3.863, "c": 7.375, "beta": 112.46}, "sites": [["Na", "4i", 0.1381, 0, 0.5659], ["Cu", "4i", 0.3152, 0, 0.0102], ["Hf", "2a", 0, 0, 0], ["Se", "4i", 0.203, 0, 0.2061], ["Se", "4i", 0.4886, 0, 0.2469]], "relaxed_in": "r²SCAN", "starting_structure": "a calculated one, made by putting other elements into a structure from the Materials Project or the Crystallography Open Database and relaxing it with the learned potential PET-OMat"}, "ground_state": {"method": "r²SCAN", "program": "dft", "energy_above_hull_meV_per_atom": 16, "magnetic_order": "none"}, "notes_on_the_results": {"notes": ["Electrons, whose edge lies at Γ: 0.23 mₑ along b, 0.48 at 4° from c and 3.53 at 4° from the normal to the bc plane, with a harmonic mean of 0.44. Their density-of-states mass, with all bands and valleys, is 0.64 mₑ. At the edge's own wavevector, the next band lies 1.55 eV higher. Among the states within 0.1 eV of the edge, that vertical distance falls to about 1.47 eV.", "Holes, whose edge lies at Γ: 0.24 mₑ along b, 1.34 along a and 7.96 normal to the ab plane, with a harmonic mean of 0.60. Their density-of-states mass, with all bands and valleys, is 1.16 mₑ. At the edge's own wavevector, the next band lies 0.53 eV lower. Among the states within 0.1 eV of the edge, that vertical distance falls to about 0.42 eV.", "With a gap under 0.1 eV the masses are unsure, since a slight error in the levels could close it, or change a light mass greatly."]}, "run_times": {"this_property": ["r²SCAN single point with band energies, 5 runs (9 atoms, 288 k-points): from 15 s (bands at 256 k-points) to 38 s (bands at 95 k-points) on 16 vCPUs (Intel Xeon), summing to 1.8 min.", "BoltzTraP2, band interpolation and Boltzmann transport (9 atoms, 3 bands, 559 irreducible k-points): 6 s on 4 vCPUs (Intel Xeon).", "Together these used 29 vCPU-minutes."]}}